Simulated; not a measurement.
{"formula": "Ag2NiVS4", "space_group": "P-42m", "property": "electronic permittivity and Born charges", "method": {"name": "HSE06 perturbation theory, with the ions held, on the structure from r²SCAN, in its magnetic order", "program": "dft", "known_error": "In our tests of HSE06 on 15 magnetic insulators, beside four in which it gave no value or didn't finish, the electronic permittivity was typically 6% from the measured one, and no crystal's mean error was much over 10%, except in two compounds of Eu, whose values were 20 and 51% too high."}, "notes": ["The indices and the reflectance, at normal incidence, hold well below the gap and above the vibrations, and the polarisability is by Clausius and Mossotti's relation. A single permittivity is a mean over directions, and the single index and the reflectance follow from the mean electronic permittivity. The principal indices are listed lowest first, and the birefringence is their spread.", "Tensors have x along a and y in the plane of a and b, and a Born tensor is that of the atom at its site's listed position, with a row for each direction of the field.", "The structure's stability wasn't tested in HSE06.", "The remaining notes are on the crystal's structure and ground state.", "r²SCAN's large moments can open a gap in a chalcogenide or pnictide of Fe, Co or Ni that is really a metal, as FeSe is, though a real gap may also be over twice as wide.", "r²SCAN can choose the wrong magnetic order, or give one to a crystal that really has none."], "caution": "Some of these results are doubtful; see the notes after them.", "values": {"electronic_permittivity": 5.82, "refractive_index": 2.41, "principal_refractive_indices": [2.232, 2.232, 2.738], "birefringence": 0.506, "reflectance_below_the_gap": 0.171, "electronic_polarisability_Å3_per_formula_unit": 27.9, "electronic_permittivity_tensor": [[4.98, 0, 0], [0, 4.98, 0], [0, 0, 7.5]], "born_charges_e": [{"site": "Ag", "mean": 0.46, "tensor": [[0.33, 0, 0], [0, 0.49, 0], [0, 0, 0.57]]}, {"site": "Ni", "mean": -0.26, "tensor": [[0.4, 0, 0], [0, 0.4, 0], [0, 0, -1.58]]}, {"site": "V", "mean": 1.74}, {"site": "S", "mean": -0.6, "tensor": [[-0.74, -0.49, 0.46], [-0.49, -0.74, 0.46], [0.74, 0.74, -0.32]]}]}, "structure": {"cell": {"a": 5.912, "c": 5.423}, "sites": [["Ag", "2e", 0.5, 0, 0], ["Ni", "1b", 0.5, 0.5, 0.5], ["V", "1d", 0.5, 0.5, 0], ["S", "4n", 0.2902, 0.2902, 0.2521]], "relaxed_in": "r²SCAN", "starting_structure": "a calculated one from the Open Quantum Materials Database"}, "ground_state": {"method": "r²SCAN", "program": "dft", "energy_above_hull_meV_per_atom": 26, "magnetic_order": "antiferromagnetic"}, "notes_on_the_results": {"notes": ["Where the gap without exact exchange is narrow or closed, as it is here, HSE06's electronic permittivity can be far off.", "The remaining notes are on the crystal's structure and ground state.", "In its magnetic order, a distortion shifts atoms by up to 0.05 Å, which is averaged out in the structure that is given."]}, "run_times": {"this_property": ["HSE06 single point (32 atoms, 18 k-points, spin-polarised): 2.7 min on 16 vCPUs (AMD EPYC).", "HSE06 DFPT permittivity and Born charges with their ground state (32 atoms, 18 k-points, further k-points of its own for the field's response, spin-polarised): 18 min on 32 vCPUs (AMD EPYC).", "Together these used 10 vCPU-hours."]}}